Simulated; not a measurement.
{"formula": "Cd3(BO3)2", "space_group": "P-1", "property": "spin–orbit splittings at the band edges", "method": {"name": "r²SCAN with spin–orbit coupling", "program": "dft", "known_error": "In our tests on 11 semiconductors with no atom heavier than tellurium, r²SCAN's split-off energies were typically 5% under the measured ones (in Carrier and Wei, arXiv:cond-mat/0403409), while its gaps are usually too narrow, and its spin splittings have had only one test against measurement (Sakano et al., arXiv:1205.3005)."}, "notes": ["The bands, and so the gap, were made self-consistent with spin–orbit coupling, with no atom moved.", "The crystal has an inversion, which with time reversal keeps every level twofold, so no band's spins are split.", "Coordinates of k are in the reciprocal axes of the conventional cell.", "The remaining notes are on the crystal's structure and ground state.", "The gap of an oxide of Zn, Cd, In or tetravalent Sn in r²SCAN is often half the real one."], "structure": {"cell": {"a": 6.132, "b": 6.172, "c": 7.45, "alpha": 76.35, "beta": 80.67, "gamma": 82.35}, "sites": [["Cd", "2i", 0.1253, 0.2394, 0.4984], ["Cd", "2i", 0.2292, 0.0644, 0.059], ["Cd", "2i", 0.3678, 0.5565, 0.7944], ["B", "2i", 0.1204, 0.5651, 0.1386], ["B", "2i", 0.4118, 0.832, 0.3728], ["O", "2i", 0.0376, 0.4703, 0.7055], ["O", "2i", 0.1086, 0.756, 0.9967], ["O", "2i", 0.1921, 0.9267, 0.3821], ["O", "2i", 0.2937, 0.4026, 0.1154], ["O", "2i", 0.4775, 0.1733, 0.8036], ["O", "2i", 0.4879, 0.2565, 0.4722]], "relaxed_in": "r²SCAN", "starting_structure": "a calculated one from the Materials Project"}, "values": {"r²SCAN_gap_without_the_coupling_eV": 2.21, "r²SCAN_gap_with_the_coupling_eV": 2.21, "valence_top_at": "zone-boundary point k = (0, 0.5, 0.5)", "conduction_bottom_at": "Γ", "valence_spin_splitting_meV": 0, "valence_spin_splitting_coefficient_α_eV_Å": 0, "conduction_spin_splitting_meV": 0, "conduction_spin_splitting_coefficient_α_eV_Å": 0}, "ground_state": {"method": "r²SCAN", "program": "dft", "energy_above_hull_meV_per_atom": 0, "magnetic_order": "none"}, "notes_on_the_results": {"notes": ["Without the coupling, neither edge is a threefold level that lies clear of the other bands, so no split-off energy is given."]}, "run_times": {"this_property": ["r²SCAN+SOC single point with band energies (22 atoms, 36 k-points, with a search for the band edges over many further k-points): 27 s on 16 vCPUs (AMD EPYC)."]}}